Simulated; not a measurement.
{"property": "migration barrier of a dopant or an impurity", "host": "SiO2", "host_structure": "α-quartz", "guest": "Zn", "defect": "interstitial Zn", "charge": 0, "unpaired_electrons": 0, "choice_of_charge": "A rough first look in r²SCAN tried the charges +2 and 0. This one was taken as the lowest of those over part of the gap. It needn't be the stable one at a given Fermi level.", "definition": "The highest point of the lowest path that was found on which the guest can travel without end in at least one direction, counted from the defect's lowest form (a form is a relaxed local minimum), at a fixed charge and spin. As for diffusion in equilibrium, the path needn't pass through that form, though a guest that starts there has to get out of it first. The guest may take a host atom's site while that atom stays beside it (within 3.3 Å for the lowest form, unless the path has a lower one, and about 4.7 Å on the way, or 0.3 Å more in the larger cell). It leaves out the energy to form the defect, and any trapping at others.", "method": "Plane-wave PAW DFT in our DFT code, on the host's r²SCAN lattice, with the supercell fixed and all atoms free. Forms were relaxed from many starts and joined by climbing-image elastic bands, in r²SCAN at 420 eV, in 72 sites with one mean-value k-point. The search then went on from its low forms and hops in 243 sites with the Γ point. In all it took 104 relaxations and 99 bands in r²SCAN. r²SCAN's barrier is from single points on the deciding structures, at 520 eV with one mean-value k-point. HSE06's adds to each of those the change from r²SCAN to HSE06 in the 72-site cell, where both relaxed the forms and the bands. HSE06 had no search of its own. The barrier has no spin polarisation. Single points at 420 eV, with the searches' k-points, then tested the lowest form and the highest saddle against r²SCAN's triplet and, if that lay under 2.5 eV above, against a start with opposite spins. Warnings about magnetism can come from those. There is no zero-point, thermal, spin–orbit or added dispersion term.", "known_errors": "Against measured barriers of interstitials, r²SCAN missed 13 in covalent semiconductors, mostly silicon, by 0.11 eV on average (at worst 0.75 too low); 5 of H, Li and He in TiO₂, SnO₂ and In₂O₃ by 0.42 eV on average (at worst 1.15 too low); and 10 loosely measured ones, most in nitrides, by 0.43 eV on average (at worst 1.15 too low). HSE06 did about as well. None was of a halogen or in HfO₂, ZrO₂ or Al₂O₃, and a measured barrier can include trapping or be along a harder direction. The search can miss a lower form or path. A second one, with other random starts and twice the effort, moved 3 of 97 barriers by over 0.1 eV. VASP, on the same structures, came within 0.02 eV of 18 r²SCAN barriers of closed-shell defects in hosts with a gap, on average, and 0.11 at worst.", "migration_barrier_eV": {"r2SCAN": 0.1, "HSE06": 0.09}, "r2SCAN_barrier_is_for_travel": "along [0 0 1]", "directions": {"about": "These are r²SCAN's as relaxed, and those by extent count from form A. Directions and planes are in the conventional cell, and stand for their equivalents, which together may span more dimensions than one path does. All but the lowest had a lighter search, and so are upper bounds.", "r2SCAN_barriers_by_extent_of_travel_eV": {"along [0 0 1]": 0.1, "in all three dimensions": 0.79}}, "path": {"about": "Structures and energies here are r²SCAN's as relaxed, before the final single points, and energies count from form A. A letter stands for all of a form's copies by symmetry, and a hop may be taken either way. Up to five of the lowest forms are listed, with those on the path. Other atoms than those named may lie well off their sites.", "forms": {"A": {"r2SCAN_energy_eV": 0.0, "is": "Zn between the sites. Nearest to the guest are 2 O at 2.14 to 2.15 Å, 1 Si at 2.34 Å and 2 O at 2.67 to 2.68 Å."}, "B": {"r2SCAN_energy_eV": 0.06, "is": "Zn between the sites. Nearest to the guest are 2 O at 2.41 to 2.43 Å, 2 O at 2.68 to 2.71 Å, 2 Si at 2.71 to 2.74 Å and 4 O at 2.91 to 3.00 Å."}, "C": {"r2SCAN_energy_eV": 0.13, "is": "Zn between the sites. Nearest to the guest are 1 O at 2.13 Å, 1 Si at 2.32 Å, 1 O at 2.33 Å and 1 O at 2.58 Å."}}, "hops": [{"hop": 1, "between": ["B", "A"], "largest_moves": "Zn by 1.1 Å", "r2SCAN_energies_along_it_eV": [0.06, 0.06, 0.09, 0.1, 0.08, 0.07, 0.01, 0.0], "is_the_highest": true}], "a_sequence_of_hops_that_repeats": [1, 1], "at_the_highest_saddle": "Nearest to the guest are 1 O at 2.18 Å, 1 Si at 2.46 Å and 3 O at 2.54 to 2.72 Å."}, "r2SCAN_as_relaxed_by_sites_in_the_supercell_eV": {"72": 0.15, "243": 0.1, "72, for the larger cell's form and saddle": 0.15}, "structures": {"about": "The cells are the host's r²SCAN ones. The atoms are those within 4.5 Å of the guest, in Å from it, as r²SCAN relaxed them. The saddle needn't lie beside the lowest form.", "space_group": "P3_221 (154)", "conventional_cell_ang": [[4.921, 0.0, 0.0], [-2.46, 4.262, 0.0], [0.0, 0.0, 5.416]], "supercell_ang": [[-7.381, 12.785, 0.0], [-7.381, -12.785, 0.0], [0.0, 8.523, 16.249]], "lowest_form": ["Zn 0.00 0.00 0.00", "O -1.80 -0.96 -0.65", "O 0.07 -2.04 0.67", "Si 1.17 2.03 0.01", "O 0.33 2.17 1.53", "O 1.72 1.38 -1.52", "Si -1.39 -2.40 0.01", "O 1.33 -1.13 -2.46", "O -1.65 0.58 2.47", "Si 2.40 -0.01 -1.93", "Si -1.21 2.07 1.94", "Si -2.72 -0.19 -1.80", "Si 1.20 -2.45 1.81", "O 3.20 -0.71 -0.69", "O -2.21 2.41 0.70", "O -1.72 0.44 -2.90", "O 1.24 -1.28 2.92", "O 0.64 3.46 -0.62", "O 2.68 2.28 0.63", "O 2.60 -2.61 1.06", "O -3.57 0.95 -1.05", "O -1.27 -3.46 -1.16", "O -2.36 -2.84 1.18", "O -1.19 2.96 -2.46", "O 3.17 0.44 2.48", "Si -1.22 1.82 -3.60", "Si 2.19 -0.15 3.61", "Si 3.67 -2.11 -0.05", "Si -3.66 2.12 0.07", "Si 1.24 -2.30 -3.58", "Si -2.61 -0.08 3.59", "Si -0.24 4.09 -1.79", "Si 3.66 1.83 1.80"], "highest_saddle": ["Zn 0.00 0.00 0.00", "O 2.11 -0.56 -0.05", "Si -2.25 0.61 0.79", "O -1.85 1.70 -0.42", "O 0.79 -1.26 -2.23", "O -1.59 -0.03 2.20", "Si 1.86 -1.79 -1.12", "O 1.86 1.67 1.34", "O 0.50 2.35 -1.65", "O -0.70 -2.49 1.46", "Si 2.92 0.60 0.76", "O -1.72 -1.93 -1.73", "Si -0.85 -1.39 2.66", "Si -0.96 2.84 -1.09", "O -3.16 -0.55 0.08", "Si -0.70 -1.42 -2.87", "O 1.25 -3.03 -0.31", "O 0.64 -1.10 3.23", "O -1.20 -0.01 -3.47", "Si 0.25 -3.63 0.82", "Si -3.18 -1.66 -1.07", "O -3.33 1.61 1.54", "O -0.74 3.97 0.03", "O 3.90 1.26 -0.32", "Si 1.72 2.80 2.51", "O 3.73 -0.02 1.99", "Si 1.58 2.81 -2.78", "O 3.26 -2.12 -1.81", "O 0.70 2.29 3.66", "O -1.80 3.38 -2.35"]}, "warnings_in_any_run_including_those_set_aside": {"cutoff_below_recommended": "The cutoff of 420 eV is below the recommended 500 eV.", "neb_end_point": "The last end point is at least 0.004 eV higher than another geometry on the same side of the energy maximum, so the barrier from this end point is underestimated.", "lost_moment": "An atom or the cell lost its initial magnetic moment."}, "run_times": ["a first look at one charge, with several r²SCAN relaxations side by side, in our DFT code (73 atoms): 125 s on 16 vCPUs (AMD EPYC).", "a stretch of the search, which is many r²SCAN relaxations and elastic bands, in our DFT code, 4 runs (73 to 244 atoms): 454 to 6,324 s each on 16 vCPUs (AMD EPYC).", "r²SCAN single point, in our DFT code, 2 runs (73 atoms): 12 to 14 s each on 16 vCPUs (AMD EPYC).", "r²SCAN single point, at the higher cutoff and on the finer mesh, in our DFT code, 6 runs (244 atoms): 36 to 54 s each on 16 vCPUs (AMD EPYC).", "relaxations in r²SCAN and then in HSE06, in our DFT code, 3 runs (73 atoms): 52 to 57 s each on 16 vCPUs (AMD EPYC).", "elastic bands in r²SCAN and then in HSE06, with their ends' relaxations, in our DFT code, 3 runs (73 atoms): 220 to 513 s each on 16 vCPUs (AMD EPYC).", "HSE06 single point, in our DFT code (73 atoms): 36 s on 16 vCPUs (AMD EPYC).", "r²SCAN single points that test a closed shell against spin-polarised states, in our DFT code, 3 runs (73 to 244 atoms): 45 to 144 s each on 16 vCPUs (AMD EPYC)."]}